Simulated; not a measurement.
{"formula": "Cs2Np2S5", "space_group": "Cmce", "property": "Bader charges", "method": {"name": "r²SCAN+rVV10, with Bader's analysis of the density", "program": "our DFT code", "known_error": "In our tests on over 100 crystals, our DFT code's and VASP's mean charges of an element differed by 0.01 e in the median, and by about 0.3 e at most, in perchlorates, where our DFT code's match a calculation with all the electrons."}, "notes": ["A Bader charge is not an oxidation state: in a salt it's usually smaller, and in an alloy it also counts how the atoms share the space.", "Our own script averages the atoms' charges, and gives any maximum of the density on a bond between two like atoms of a non-metal or metalloid to those atoms.", "Electrons between the atoms, as in an electride, count as an atom's unless the density has a maximum there.", "The values leave out spin–orbit coupling.", "The remaining notes are on the crystal's structure and ground state.", "A partly filled 5f shell has several states in r²SCAN, and a calculation can end in one that is up to 0.1 eV per atom above the lowest, with another gap and another ranking of the magnetic orders.", "The ground state's moments on neptunium are the spins alone, without the orbital moments that spin–orbit coupling brings. The real moments on neptunium, and their order, may be quite different, or they may vanish.", "r²SCAN puts the filled 5f levels of neptunium too high and the empty ones too low, which can close a gap, and then makes its magnetic order unreliable.", "r²SCAN+rVV10 can give a metal moments that are too large, or that the real one lacks, and can choose the wrong order."], "caution": "The crystal's structure or ground state is in some doubt; see the notes after the results.", "values": {"mean_charges_e": {"Cs": 0.79, "Np": 2.02, "S": -1.12}, "mean_basin_volumes_Å3": {"Cs": 35.9, "Np": 18.7, "S": 27.4}}, "structure": {"cell": {"a": 16.609, "b": 7.735, "c": 7.664}, "sites": [["Cs", "8d", 0.2092, 0, 0], ["Np", "8f", 0, 0.1506, 0.3254], ["S", "4a", 0, 0, 0], ["S", "16g", 0.1013, 0.1441, 0.6441]], "relaxed_in": "r²SCAN+rVV10", "starting_structure": "a calculated one from the Open Quantum Materials Database"}, "ground_state": {"method": "r²SCAN+rVV10", "program": "our DFT code", "energy_above_hull_meV_per_atom": 8, "magnetic_order": "ferromagnetic", "kind_of_order_is_decided_in_this_method": false}, "notes_on_the_results": {"notes": ["The remaining notes are on the crystal's structure and ground state.", "The magnetic order is undecided, since the lowest states are too close to rank with confidence.", "The ground state's bands, in r²SCAN+rVV10, touch or overlap only slightly, and that functional can close a real gap."]}, "run_times": {"this_property": ["Our DFT code, r²SCAN+rVV10 single point with Bader charges (18 atoms, 200 k-points, spin-polarised): 80 s on 16 vCPUs (AMD EPYC)."]}}